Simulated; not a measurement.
{"formula": "C14H17N5OS2Zn", "space_group": "P-1", "property": "relaxed structure and formation energy", "method": {"name": "r²SCAN+rVV10", "program": "dft", "known_error": "On molecular and organic crystals with hydrogen in our tests, none with a Hubbard U, it put 14 formation energies 0.1 eV per atom below their measured enthalpies, and made volumes 5% too small, on average. Its competing phases and elements may have used any of our builds. Put on one zero, their energies agreed within 0.13 meV per atom in nine of ten, but about one magnetic run in fifty ended in another state."}, "notes": ["The hull is built from a list of measured and predicted phases of these elements, in the same method. Most of those were relaxed by a learned potential and then loosely by DFT, which in a few left the potential's cell as it was.", "The formation energy leaves out zero-point energy, which matters with so much hydrogen.", "The cohesive energy is relative to free atoms, and not to free molecules.", "An organic compound can lie far above the hull and still keep, since its bonds change only over high barriers.", "The groups are judged by their atoms' distances, and leave out bonds to metals.", "A label such as C1 counts that element's sites, in the structure's order.", "The formation energy is relative to hcp Zn, graphite, O₂ molecules, N₂ molecules, H₂ molecules and orthorhombic S₈.", "Our list of phases has no other structure of this formula, so none was compared.", "In a crystal of molecules, the gap in r²SCAN+rVV10 was typically 35 to 45% narrower than by G₀W₀ in our tests."], "values": {"formation_energy_eV_per_atom": -0.094, "energy_above_hull_meV_per_atom": 232, "cohesive_energy_eV_per_atom": 4.65, "band_gap_eV": 2.39, "gap_is_direct": true, "least_direct_gap_eV": 2.39, "density_g_per_cm3": 1.62, "volume_Å3_per_atom": 10.29, "magnetic_order": "none", "covalent_groups_of_non_metals_per_formula_unit": {"C12H17N3O": 1, "CNS": 2}, "dimensions_of_bonding": 0, "is_polar": false, "nearest_neighbours_Å": {"C–H": 1.08, "C–N": 1.18, "C–O": 1.42, "C–S": 1.61, "Zn–N": 1.93}, "neighbours": {"Zn": "5 N at 1.93 to 2.28 Å", "C1, C2, C9 and C12": "2 H at 1.09 to 1.10 Å (107 to 109° apart), 1 N at 1.44 to 1.48 Å and 1 C at 1.51 to 1.52 Å (N–C–C 108 to 112°)", "C3 and C4": "2 H at 1.09 to 1.10 Å (109° apart), 1 O at 1.42 Å and 1 C at 1.51 to 1.52 Å (O–C–C 111°)", "C5 and C13": "1 H at 1.09 Å, 1 N at 1.27 to 1.33 Å and 1 C at 1.39 to 1.46 Å (N–C–C 118 to 122°)", "C6 and C7": "1 N at 1.18 Å and 1 S at 1.61 Å (N–C–S 178 to 179°)", "C8, C11 and C14": "1 H at 1.08 Å and 2 C at 1.39 Å (C–C–C 118 to 119°)", "C10": "1 N at 1.34 Å and 2 C at 1.39 and 1.46 Å", "O": "2 C at 1.42 Å (109° apart)", "N1 and N3": "1 C at 1.18 Å and 1 Zn at 1.93 to 1.95 Å (C–N–Zn 157 to 174°)", "N2": "3 C at 1.48 Å and 1 Zn at 2.28 Å", "N4": "2 C at 1.33 and 1.34 Å (119° apart) and 1 Zn at 2.27 Å", "N5": "2 C at 1.27 and 1.44 Å (122° apart) and 1 Zn at 2.05 Å", "H1, H2, H3, H4, H5, H6, H7, H8, H9, H10, H11, H12, H13, H14, H15, H16 and H17": "1 C at 1.08 to 1.10 Å", "S1 and S2": "1 C at 1.61 Å"}, "lowest_mixture_of_other_formulas": [{"formula": "C", "share_of_atoms": 0.338}, {"formula": "(NH4)2S", "space_group": "Fm-3m", "share_of_atoms": 0.275, "formation_energy_eV_per_atom": -0.377, "structure_is_from": "OQMD"}, {"formula": "NH3", "space_group": "P2_13", "share_of_atoms": 0.2, "formation_energy_eV_per_atom": -0.365, "structure_is_from": "the Materials Project"}, {"formula": "NH4CH2O2N", "space_group": "Ibam", "share_of_atoms": 0.138, "formation_energy_eV_per_atom": -0.731, "structure_is_from": "the Materials Project"}, {"formula": "ZnS", "space_group": "F-43m", "share_of_atoms": 0.05, "formation_energy_eV_per_atom": -0.973, "structure_is_from": "the Materials Project"}], "energy_above_that_mixture_meV_per_atom": 232}, "structure": {"cell": {"a": 8.028, "b": 8.349, "c": 13.184, "alpha": 100.88, "beta": 103.4, "gamma": 99.57}, "sites": [["Zn", "2i", 0.1273, 0.1479, 0.2628], ["C", "2i", 0.0658, 0.2508, 0.038], ["C", "2i", 0.076, 0.4786, 0.1838], ["C", "2i", 0.1222, 0.5633, 0.8497], ["C", "2i", 0.1327, 0.7789, 0.9919], ["C", "2i", 0.1471, 0.8763, 0.4126], ["C", "2i", 0.1909, 0.3708, 0.4876], ["C", "2i", 0.2358, 0.0983, 0.8352], ["C", "2i", 0.2267, 0.7683, 0.466], ["C", "2i", 0.3376, 0.3816, 0.1752], ["C", "2i", 0.3818, 0.9411, 0.3444], ["C", "2i", 0.3895, 0.7454, 0.4547], ["C", "2i", 0.4242, 0.233, 0.1667], ["C", "2i", 0.4573, 0.0439, 0.2808], ["C", "2i", 0.469, 0.8329, 0.3924], ["O", "2i", 0.189, 0.6287, 0.9623], ["N", "2i", 0.1024, -0.0019, 0.7973], ["N", "2i", 0.1452, 0.328, 0.154], ["N", "2i", 0.1576, 0.3153, 0.3943], ["N", "2i", 0.223, 0.9611, 0.3536], ["N", "2i", 0.3616, 0.1272, 0.2309], ["H", "2i", 0.0175, 0.8938, 0.4164], ["H", "2i", 0.1045, 0.1319, 0.0178], ["H", "2i", 0.1175, 0.3334, -0.0084], ["H", "2i", 0.1248, 0.5742, 0.1444], ["H", "2i", 0.1239, 0.5263, 0.2707], ["H", "2i", 0.1734, 0.4516, 0.8299], ["H", "2i", 0.17, 0.6551, 0.8073], ["H", "2i", 0.1889, 0.8726, 0.9538], ["H", "2i", 0.1612, 0.7023, 0.514], ["H", "2i", 0.1848, 0.8239, 0.0789], ["H", "2i", 0.3698, 0.4566, 0.1196], ["H", "2i", 0.3896, 0.1606, 0.0833], ["H", "2i", 0.388, 0.4603, 0.2568], ["H", "2i", 0.4052, 0.1834, 0.6197], ["H", "2i", 0.4537, 0.6604, 0.4942], ["H", "2i", 0.4069, 0.9511, 0.7208], ["H", "2i", 0.433, 0.7245, 0.8074], ["S", "2i", 0.2356, 0.4495, 0.6147], ["S", "2i", 0.4207, 0.2298, 0.8896]], "relaxed_in": "r²SCAN+rVV10", "before_relaxation": {"source": "a measured one from the Crystallography Open Database", "space_group": "P-1", "cell": {"a": 8.185, "b": 8.654, "c": 13.368, "alpha": 98.44, "beta": 102.59, "gamma": 102.5}, "sites": [["Zn", "2i", 0.1292, 0.1488, 0.2657], ["C", "2i", 0.0589, 0.2609, 0.0453], ["C", "2i", 0.0839, 0.4731, 0.1892], ["C", "2i", 0.1103, 0.5677, 0.8379], ["C", "2i", 0.1332, 0.7682, 0.9768], ["C", "2i", 0.1555, 0.8788, 0.4134], ["C", "2i", 0.1953, 0.3592, 0.4819], ["C", "2i", 0.2216, 0.1003, 0.8288], ["C", "2i", 0.2326, 0.7724, 0.4615], ["C", "2i", 0.3344, 0.3823, 0.1725], ["C", "2i", 0.3779, 0.9485, 0.3387], ["C", "2i", 0.3867, 0.7556, 0.4461], ["C", "2i", 0.4144, 0.2423, 0.1607], ["C", "2i", 0.4469, 0.0522, 0.2717], ["C", "2i", 0.4623, 0.8446, 0.3834], ["O", "2i", 0.1836, 0.6269, 0.9455], ["N", "2i", 0.0969, 0.0041, 0.7956], ["N", "2i", 0.1454, 0.3286, 0.1573], ["N", "2i", 0.1563, 0.3022, 0.3952], ["N", "2i", 0.2253, 0.9657, 0.3528], ["N", "2i", 0.3563, 0.1351, 0.228], ["H", "2i", 0.0497, 0.8897, 0.4241], ["H", "2i", 0.0873, 0.1598, 0.0248], ["H", "2i", 0.1022, 0.3353, 0.0038], ["H", "2i", 0.1265, 0.5576, 0.154], ["H", "2i", 0.1296, 0.5134, 0.264], ["H", "2i", 0.1471, 0.4717, 0.8162], ["H", "2i", 0.1522, 0.6484, 0.7998], ["H", "2i", 0.1776, 0.8503, 0.9404], ["H", "2i", 0.1796, 0.7133, 0.5038], ["H", "2i", 0.184, 0.8088, 0.0513], ["H", "2i", 0.3585, 0.4476, 0.1218], ["H", "2i", 0.3786, 0.1849, 0.0883], ["H", "2i", 0.3866, 0.4494, 0.2419], ["H", "2i", 0.4323, 0.1652, 0.6285], ["H", "2i", 0.4408, 0.6845, 0.4777], ["H", "2i", 0.4434, 0.9439, 0.7382], ["H", "2i", 0.4603, 0.7194, 0.8188], ["S", "2i", 0.2487, 0.4405, 0.6047], ["S", "2i", 0.4038, 0.2345, 0.8808]]}}, "measured": ["Measured at 298 K: a = 8.185 Å, b = 8.654 Å, c = 13.368 Å, α = 98.44°, β = 102.59° and γ = 102.50° (Cai, Acta Crystallographica E, 2009; COD 2220917). The relaxed volume is 6.8% smaller. In the measured cell, the relaxed fractional coordinates put every atom but H within 0.22 Å of its measured place, and every H within 0.38 Å. A measured place of H is often rough, above all where it was found with X-rays, which hardly see H and put it too near the atom that it is bonded to. One C atom's nearest N in the measured crystal lies at 1.12 Å, and in the relaxed one those two lie 1.18 Å apart. Either the calculation or the measurement may be at fault, since published coordinates are often much less sure than the cell."], "notes_on_the_results": {"notes": ["DFT reaches this structure both by itself and after a learned potential has taken the relaxation's first steps. No distortion of lower symmetry was looked for, except any that an order of spins or orbitals brings, so the crystal may be unstable against one.", "Its volume ends 7% smaller than in the measured structure from which it began. The calculation leaves out thermal and zero-point expansion.", "The strongest bonds, judged by their lengths, form separate ZnC₁₄ON₅H₁₇S₂ groups, and the shortest contact between those is H–H at 2.09 Å. Between atoms other than H it is O–S at 3.18 Å.", "No moments survive from a start with parallel spins.", "The band gap is direct, at the zone-boundary point k = (−0.5, 0.5, 0.5). The conduction bands are as low at the zone-boundary point k = (0, 0.5, −0.5), to within 0.01 eV. Here k is in the reciprocal axes of the conventional cell."]}, "run_times": {"relaxation_and_ground_state": ["The learned potential PET-MAD, first guess at the structure, which DFT may not use (80 atoms): 42 s on 4 vCPUs (AMD EPYC).", "r²SCAN+rVV10 single point, 2 runs (80 atoms, 18 k-points, spin-polarised): 20 to 26 s each on 16 vCPUs (Intel Xeon).", "r²SCAN+rVV10 relaxation, 4 runs (80 atoms): from 16 s (64 k-points, 2 steps) to 62 s (18 k-points, 15 steps) on 16 vCPUs, summing to 1.9 min.", "r²SCAN+rVV10 single point with band energies, 2 runs (80 atoms, 18 k-points): 35 s (bands at 46 k-points) and 52 s (bands at 94 k-points) on 16 vCPUs (Intel Xeon).", "Together these used 69 vCPU-minutes."]}}